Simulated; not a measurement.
{"formula": "Y3Ag4AsS8", "space_group": "R-3m", "property": "large polarons", "method": {"name": "r²SCAN, by Fröhlich's model and Feynman's solution of it, from the band masses, the Born charges and the vibrations at Γ", "program": "dft", "known_error": "In our tests on six simple semiconductors and halides, the electrons' coupling lay within 20% of the value that follows from measurements in five (listed by Devreese, arXiv:cond-mat/0004497) and was half of it in CuCl (whose measured phonon we took from memory), and holes, edges of d or f bands and compounds of Pb, Bi or Po weren't tested."}, "notes": ["Spin–orbit coupling is left out. Where an edge is made of the levels of As, other than s levels, it can change that carrier's mass severalfold, and the other values change with the mass.", "Masses are in electron masses, at the polar phonons' energy from each band edge, and α is the Fröhlich coupling. The model leaves out short-range forces, which can trap a carrier whatever its α.", "The remaining notes are on the crystal's structure and ground state.", "r²SCAN puts Cu's and Ag's filled d levels too high, so such a compound's gap is typically 0.6 to 1.1 eV too narrow, and can close."], "caution": "Some of these results are doubtful; see the notes after them.", "structure": {"cell": {"a": 7.889, "c": 18.601}, "sites": [["Ag", "3a", 0, 0, 0], ["Ag", "9e", 0.5, 0, 0], ["Y", "9d", 0.5, 0, 0.5], ["As", "3b", 0, 0, 0.5], ["S", "6c", 0, 0, 0.2464], ["S", "18h", 0.1607, 0.8393, 0.5789]], "relaxed_in": "r²SCAN", "starting_structure": "a calculated one from the Alexandria database"}, "values": {"electron_frohlich_coupling": null, "electron_polaron_binding_meV": null, "electron_polaron_mass_m_e": null, "hole_frohlich_coupling": null, "hole_polaron_binding_meV": null, "hole_polaron_mass_m_e": null, "mean_longitudinal_polar_phonon_meV": null}, "ground_state": {"method": "r²SCAN", "program": "dft", "energy_above_hull_meV_per_atom": 72, "magnetic_order": "none"}, "notes_on_the_results": {"notes": ["A vibration at Γ is imaginary, at 99i cm⁻¹, so the crystal would distort. That vibration's kinetic energy is 53% S, 26% As and 14% Ag.", "ε∞ is 9.86. What follows is for the undistorted crystal, and leaves out any vibration that stays imaginary with the long wave's own field. By the others, 1/ε∞ − 1/ε₀, as a mean over directions, is 0.266, which is over 1/ε∞, as it can be only in an unstable crystal. The longitudinal polar modes that screen most lie between 2 and 36 meV. One mean stands for them only roughly. Of all this, only ε∞ counts as a value.", "Electrons: the conductivity mass is 0.31, and α uses ⟨√m⟩² = 0.33. Summed over the polar modes, α is 7.39, and with a mean phonon of 7 meV the length √(ħ/2mω) is 39.8 Å. The polaron is bound by 64.3 meV, and its mass is 9.3. The polaron's binding and mass are unsure, since so strongly coupled a carrier may well trap itself and hop, which a large polaron's model doesn't describe. None of these numbers for the electrons counts as a value, since the crystal would distort, and since in r²SCAN another valley, or a flat stretch of the band, lies within 0.05 eV of their edge, and the model leaves that out.", "Holes: the conductivity mass is 0.34, and α uses ⟨√m⟩² = 0.45. Summed over the polar modes, α is 8.70, and with a mean phonon of 7 meV the length √(ħ/2mω) is 34.0 Å. The polaron is bound by 80.4 meV, and its mass is 86. With the band's anisotropy, the coupling is taken to add to the polaron's mass as α = 11.72 would in a round band. By direction and band, the masses run from about 0.15 to 1.2 or more, so one mass stands for them only roughly. The polaron's binding and mass are unsure, since so strongly coupled a carrier may well trap itself and hop, which a large polaron's model doesn't describe. None of these numbers for the holes counts as a value, since the crystal would distort, and since in r²SCAN another valley, or a flat stretch of the band, lies within 0.05 eV of their edge, and the model leaves that out.", "With so narrow a calculated gap, ε∞ and a light band's mass can be far off, and the polarons' values with them."]}, "run_times": {"this_property": ["r²SCAN DFPT Γ-point phonons, permittivity and Born charges with their ground state (16 atoms, 4×4×4 k-mesh, 6×6×6 k-mesh for the density and further k-points of its own for the field's response): 1.9 min on 16 vCPUs (Intel Xeon).", "r²SCAN single point with band energies, 2 runs (16 atoms, 4×4×4 k-mesh): 9 s (bands at 105 k-points) and 11 s (bands at 56 k-points) on 16 vCPUs.", "r²SCAN single point with band energies, 5 runs (16 atoms, 4×4×4 k-mesh): from 13 s (bands at 1 k-point) to 34 s (bands at 29 k-points) on 4 vCPUs (Intel Xeon), summing to 2.0 min.", "Together these used 43 vCPU-minutes."]}}